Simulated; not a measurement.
{"formula": "Si2ON2", "space_group": "Cmc2_1", "property": "point defect", "of": {"defect": "O vacancy"}, "method": {"name": "DD-RSH-CAM supercell at one k-point, with the atoms relaxed from where r²SCAN left them after a search in PBEsol, and corrected for its size, with r²SCAN's changes of energy in a larger supercell of 160 atoms", "program": "VASP 6.6.1, with our DFT code for the band gap and the permittivities, and pydefect 0.10.1 for the correction", "known_error": "Seven anion vacancies' levels were 0.2 eV from measured ones on average; those tests had no larger supercell and no relaxation in the hybrid."}, "notes": ["Charges from +2 to −4 were calculated, in a supercell of 80 atoms whose images lie 10.5 Å apart. There, at one mean-value k-point, away from Γ, VASP relaxed 21 defect structures with PBEsol, and then, with r²SCAN, the best at each charge that the defect held. A relaxation stops, often at its first step in the second functional, once it is predicted to gain under 4 meV more in the first or 8 meV in the second, and that gain is counted. One that runs out of steps may have up to 50 meV left. The size correction (after Kumagai and Oba) uses a static permittivity of 5.3 to 6.4 by axis.", "A charge more negative than −2 would be unusual for this defect, and isn't counted. Its last electrons may be trapped on the host's atoms beside it.", "Only the nearest neighbours are listed, so longer bonds may be left out.", "In our tests on nine oxides of Zn, Cd or main-group metals, DD-RSH-CAM's gap was always wider than the measured one, by 0.7 eV on average. So this gap may be too wide, and levels may lie nearer one edge or both than is given.", "The remaining notes are on the crystal's structure and ground state.", "The gap in r²SCAN is typically 20 to 30% too narrow, by our tests."], "caution": "Some of these results are doubtful; see the notes after them.", "structure": {"cell": {"a": 8.885, "b": 5.501, "c": 4.856}, "sites": [["Si", "8b", 0.1768, 0.1506, 0], ["O", "4a", 0, 0.2108, 0.0513], ["N", "8b", 0.2183, 0.1241, 0.6552]], "relaxed_in": "r²SCAN", "starting_structure": "a measured one from the Crystallography Open Database"}, "values": {"host_band_gap_eV": 8.13, "stable_charges": null, "transition_levels": [{"charges": "+2/0", "above_valence_band_eV": 2.51, "below_conduction_band_eV": 5.62}, {"charges": "0/-1", "above_valence_band_eV": 6.87, "below_conduction_band_eV": 1.26}]}, "ground_state": {"method": "r²SCAN", "program": "our DFT code", "energy_above_hull_meV_per_atom": 0, "magnetic_order": "none"}, "notes_on_the_results": {"notes": ["VASP then relaxed the perfect cell and seven of the defect's structures in DD-RSH-CAM, on the same lattice. The perfect cell's atoms moved by up to 0.10 Å, which gained 0.27 eV, and the defect's structures were given the same moves beforehand. The valence-band top is the perfect cell's highest level, moved by r²SCAN's step from its k-point to the true top. The gap of 8.13 eV is DD-RSH-CAM's by our DFT code on r²SCAN's structure, less the 0.11 eV by which relaxing narrowed it at the cell's k-point. DD-RSH-CAM's share of exact exchange falls from 100% at short range to 31% at long range, which is the inverse of the crystal's electronic permittivity, and is half way between at 0.3 Å.", "At a charge of −2 it was run only without spin, between two states that have spin. So a lower state there may have been missed, and the level that skips it isn't settled.", "With r²SCAN, VASP also relaxed the states that are stable or nearly so in a larger supercell, of 160 atoms whose images lie 13.2 Å apart, and corrected them likewise. That changed their energies by −0.04 eV at +2, −0.04 eV at +1, −0.06 eV at 0, −0.04 eV at −1, +0.11 eV at −2 and −0.12 eV at −3. DD-RSH-CAM wasn't run in that cell, and its energies at those charges are given the same changes. A still larger cell might move a level by up to as much again, either way.", "As the Fermi level rises through the gap, the defect's charge seems to go from +2 to 0, then −1, then −3. (+2/0) lies 2.51 eV above the valence-band top and 5.62 eV below the conduction-band bottom. It takes more than one electron at once (negative U), and there the charge +1 lies 0.33 eV higher. (0/−1) lies 6.87 eV above the valence-band top and 1.26 eV below the conduction-band bottom. (−1/−3) isn't settled, and came out 8.05 eV above the valence-band top and 0.08 eV below the conduction-band bottom. It takes more than one electron at once (negative U), and there the charge −2 lies 0.24 eV higher.", "Counting from the valence-band top, the study from r²SCAN's energies, in HSE06's gap of 6.6 eV, has (+2/0) at 1.32 eV; (0/−1) at 5.72 eV; (−1/−2) at 6.53 eV. That puts (+2/0) 5.29 eV, (0/−1) 0.89 eV and (−1/−2) 0.08 eV below HSE06's conduction-band bottom.", "At a charge of +2, its 2 nearest Si (at first 1.61 Å away) move about 0.6 Å outwards. At a charge of 0, its 2 nearest Si (at first 1.61 Å away) move about 0.2 Å inwards. At a charge of −1, with one unpaired electron and 65% of the atoms' spin on two Si and one N, its 2 nearest Si (at first 1.61 Å away) move about 0.3 Å inwards. At a charge of −3, with one unpaired electron, one O atom nearby moves 1.2 Å away from the site, and then has 2 Si at 1.77 Å.", "At a charge of −4 it can rearrange, but the best such structure that was found misses being stable by 0.42 eV where it comes nearest: one O atom nearby moves 1.1 Å away from the site, and then has 2 Si at 1.73 Å, while one other O atom moves 0.7 Å away from the site.", "The defect's own relaxation in DD-RSH-CAM gained 0.05 eV at +2, 0.05 eV at +1, 0.06 eV at 0, 0.14 eV at −1, 0.10 eV at −2, 0.13 eV at −3 and 0.27 eV at −4.", "The following capture's numbers are only for information, and aren't settled, since one of its two states isn't counted as stable. At a charge of +2 the defect can capture an electron from the conduction-band bottom, which frees 5.29 eV. The atoms then move, by 4.0 amu^½ Å in mass-weighted distance, and give 2.24 eV to phonons, so the emission peaks at 3.05 eV. Of that relaxation, 0.26 eV is the correction for the cell's size, mostly for the ions' polarisation beyond it. The motion and its forces are only those within the cell. By the forces that set off that motion, the phonons' mean energy is 58 meV, and so the Huang–Rhys factor is 38. That makes the band 0.85 eV wide at half its height in the cold, and 0.95 eV at 300 K. The two states' parabolas cross 1.0 eV up, which is the classical barrier to capture without light. Any error in DD-RSH-CAM's gap passes into these energies. This capture is at the level (+2/+1), 2.84 eV above the valence-band top and 5.29 eV below the conduction-band bottom. That isn't among the levels above, since the state at a charge of +1 misses being stable by 0.33 eV where it comes nearest. In that state, with one unpaired electron and 93% of the atoms' spin on two Si and six N, its 2 nearest Si (at first 1.61 Å away) move about 0.15 Å outwards.", "Where this defect's charge is −2 or −3, an atom has left its site, or a carrier lies some way off, so the defect has no clear centre. The size correction's point charge is then put at whichever of several places, among the defect's parts, makes the correction largest. One point charge describes so extended a defect only roughly, so those energies and their levels are less sure.", "That near the conduction-band bottom, and at so high a charge, (−1/−3) may not lie in the gap at all, given the error of the correction for the cell's size.", "The study in r²SCAN has these doubts, which the hybrid hasn't tested. With the Fermi level at the conduction-band bottom, N on O's site and a distant vacancy of N together may cost less, so there this vacancy may turn into such a pair."]}, "run_times": {"this_property": ["Our DFT code, r²SCAN DFPT permittivity and Born charges with their ground state (10 atoms, 72 k-points, further k-points of its own for the field's response): 9 s on 4 vCPUs (AMD EPYC).", "Our DFT code, RPA@r²SCAN dielectric matrix at one q-point with its ground state (10 atoms, 6 k-points, 1,065 empty bands, 150 eV screening cutoff): 17 s on 16 vCPUs (AMD EPYC).", "Our DFT code, DD-RSH-CAM single point (10 atoms, 60 k-points): 16 s on 16 vCPUs (AMD EPYC).", "Our DFT code, DD-RSH-CAM's screened stand-in single point with band energies (10 atoms, 60 k-points, bands at 2 k-points): 23 s on 16 vCPUs (AMD EPYC).", "Our DFT code, r²SCAN single point (10 atoms, 72 k-points): 4 s on 4 vCPUs (AMD EPYC).", "Our DFT code, HSE06 single point with band energies (10 atoms, 60 k-points, bands at 2 k-points): 28 s on 16 vCPUs (AMD EPYC).", "Our DFT code, r²SCAN single point with band energies (10 atoms, 180 k-points, bands at 4 k-points): 5 s on 4 vCPUs (AMD EPYC).", "Our DFT code, r²SCAN DFPT Γ-point phonons, permittivity and Born charges with their ground state (10 atoms, 72 k-points, further k-points of its own for the field's response): 14 s on 16 vCPUs (AMD EPYC).", "pydefect, finite-size charge corrections, 36 runs: 1 to 4 s each on 4 vCPUs, summing to 75 s.", "Its runs, timed or not, include those on the perfect crystal, and the semilocal search for the defect's structures."]}}